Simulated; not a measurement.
{"formula": "Cr4SnSe8", "space_group": "F-43m", "property": "phonon spectrum", "method": {"name": "harmonic phonons by finite displacements in r²SCAN", "program": "The DFT code for the forces and phonopy 4.13 for the interpolation, with our own scripts for the force constants and sums", "known_error": "In our tests on crystals that r²SCAN makes magnetic metals, the highest optical frequency at Γ, without any longitudinal shift, was typically 4% from the measured one and at worst 19% (12 crystals), but it gave a stable ferromagnet (hcp Co) a large imaginary mode in two programs."}, "notes": ["The force constants are from frozen waves at 3 distinct wavevectors, on a superlattice that is at least 15 Å across.", "The electrons are smeared by 0.15 eV, which weakens any anomaly that comes from the Fermi surface.", "The sums over the modes are given whether or not the crystal survives to each temperature, and leave out anharmonicity, thermal expansion, the electrons' part and the spins' part.", "The k-points can move a metal's low modes far: in our tests a denser mesh raised one by half in one metal, and made a large imaginary one real in another.", "An instability that the Fermi surface causes between the calculated wavevectors could be missed, as could a weak one to a uniform strain.", "The Debye temperature is that of a Debye spectrum with the same mean frequency, and can lie far from the usual one, which rests on the sound waves.", "The dispersion's lines are in the reciprocal axes of the conventional cell, and run from Γ up to the wave that doubles the primitive cell. A point with * is interpolated, which is least sure for the lowest branches, and can make a real mode imaginary.", "The values leave out spin–orbit coupling.", "The remaining notes are on the crystal's structure and ground state.", "Without a U, r²SCAN can turn an insulating sulfide or selenide with moments into a metal, as r²SCAN did GaV₄S₈ in our tests, though most such metals had no gap in HSE06 either.", "r²SCAN can give a metal moments that are too large, or that the real one lacks, and can choose the wrong order."], "caution": "Some of these results are doubtful; see the notes after them.", "structure": {"cell": {"a": 10.675}, "sites": [["Cr", "16e", 0.3836, 0.3836, 0.3836], ["Sn", "4a", 0, 0, 0], ["Se", "16e", 0.1392, 0.1392, 0.1392], ["Se", "16e", 0.6156, 0.6156, 0.6156]], "relaxed_in": "r²SCAN", "starting_structure": "a calculated one, made by putting other elements into a structure from the Materials Project or the Crystallography Open Database and relaxing it with the learned potential PET-OMat"}, "values": {"has_imaginary_modes": false, "highest_frequency_cm-1": 289, "optical_frequencies_at_gamma_cm-1": [86, 86, 86, 88, 88, 88, 122, 122, 122, 130, 130, 130, 138, 138, 143, 143, 170, 170, 170, 171, 206, 220, 220, 220, 228, 228, 237, 237, 237, 252, 252, 252, 280, 280, 280, 289], "frequencies_at_zone_boundary_cm-1": {"L": [43, 43, 66, 66, 80, 87, 101, 101, 103, 111, 111, 111, 138, 140, 140, 142, 142, 147, 147, 149, 165, 165, 174, 183, 221, 221, 232, 232, 233, 234, 242, 242, 248, 248, 263, 264, 264, 279, 289], "X": [58, 58, 67, 67, 77, 100, 102, 102, 107, 111, 111, 111, 122, 137, 138, 138, 144, 148, 148, 156, 162, 162, 174, 188, 220, 220, 231, 233, 237, 239, 239, 241, 251, 251, 255, 263, 267, 267, 288]}, "dispersion_cm-1": {"(ζ, 0, 0)": {"ζ = 0": [0, 0, 0, 86, 86, 86, 88, 88, 88, 122, 122, 122, 130, 130, 130, 138, 138, 143, 143, 170, 170, 170, 171, 206, 220, 220, 220, 228, 228, 237, 237, 237, 252, 252, 252, 280, 280, 280, 289], "ζ = 1/2*": [36, 36, 55, 78, 78, 90, 94, 94, 94, 115, 118, 118, 125, 139, 139, 139, 141, 142, 150, 159, 166, 166, 174, 193, 220, 220, 228, 231, 231, 236, 238, 238, 252, 252, 255, 273, 274, 274, 288], "ζ = 1": [58, 58, 67, 67, 77, 100, 102, 102, 107, 111, 111, 111, 122, 137, 138, 138, 144, 148, 148, 156, 162, 162, 174, 188, 220, 220, 231, 233, 237, 239, 239, 241, 251, 251, 255, 263, 267, 267, 288]}, "(ζ, ζ, 0)": {"ζ = 0": [0, 0, 0, 86, 86, 86, 88, 88, 88, 122, 122, 122, 130, 130, 130, 138, 138, 143, 143, 170, 170, 170, 171, 206, 220, 220, 220, 228, 228, 237, 237, 237, 252, 252, 252, 280, 280, 280, 289], "ζ = 1/2*": [40, 52, 67, 72, 83, 86, 90, 94, 103, 108, 112, 123, 134, 135, 140, 142, 143, 145, 149, 151, 164, 165, 174, 186, 221, 221, 230, 231, 234, 234, 240, 242, 248, 253, 260, 264, 269, 276, 288], "ζ = 1": [58, 58, 67, 67, 77, 100, 102, 102, 107, 111, 111, 111, 122, 137, 138, 138, 144, 148, 148, 156, 162, 162, 174, 188, 220, 220, 231, 233, 237, 239, 239, 241, 251, 251, 255, 263, 267, 267, 288]}, "(ζ, ζ, ζ)": {"ζ = 0": [0, 0, 0, 86, 86, 86, 88, 88, 88, 122, 122, 122, 130, 130, 130, 138, 138, 143, 143, 170, 170, 170, 171, 206, 220, 220, 220, 228, 228, 237, 237, 237, 252, 252, 252, 280, 280, 280, 289], "ζ = 1/4*": [26, 26, 55, 77, 77, 84, 94, 95, 95, 116, 116, 119, 134, 134, 134, 141, 141, 146, 146, 159, 167, 167, 173, 193, 220, 220, 229, 229, 229, 235, 238, 238, 251, 251, 258, 273, 273, 280, 289], "ζ = 1/2": [43, 43, 66, 66, 80, 87, 101, 101, 103, 111, 111, 111, 138, 140, 140, 142, 142, 147, 147, 149, 165, 165, 174, 183, 221, 221, 232, 232, 233, 234, 242, 242, 248, 248, 263, 264, 264, 279, 289]}}, "density_of_states": {"bin_width_cm-1": 20, "percent_of_modes": [0, 1, 3, 7, 8, 9, 9, 12, 8, 3, 0, 17, 10, 8, 3]}, "mean_frequency_cm-1": 168, "mean_frequency_by_element_cm-1": {"Cr": 216, "Sn": 138, "Se": 149}, "debye_temperature_of_the_mean_frequency_K": 323, "widest_gap_cm-1": 14, "branch_groups": [{"branches": 23, "range_cm-1": [0, 175], "kinetic_energy_percent": {"Se": 79, "Cr": 13}}, {"branches": 1, "range_cm-1": [183, 206], "kinetic_energy_percent": {"Se": 97}}, {"branches": 14, "range_cm-1": [220, 280], "kinetic_energy_percent": {"Cr": 59, "Se": 34}}, {"branches": 1, "range_cm-1": [288, 289], "kinetic_energy_percent": {"Cr": 87, "Se": 13}}], "zero_point_energy_meV_per_atom": 31.3, "vibrational_free_energy_meV_per_atom": {"50 K": 31, "100 K": 27, "200 K": 8, "298 K": -22, "600 K": -156, "1000 K": -394}, "vibrational_entropy_J_per_K_mol_atoms": {"50 K": 3.5, "100 K": 11.3, "200 K": 24.6, "298 K": 33.6, "600 K": 50.5, "1000 K": 63.1}, "isochoric_heat_capacity_J_per_K_mol_atoms": {"50 K": 7.1, "100 K": 15.6, "200 K": 21.8, "298 K": 23.4, "600 K": 24.6, "1000 K": 24.8}, "isochoric_specific_heat_at_298_K_J_per_g_K": 0.318, "mean_on_site_force_constant_N_per_m": {"Cr": 158, "Sn": 165, "Se": 119}, "rms_displacement_along_one_axis_at_298_K_Å": {"Cr": 0.094, "Sn": 0.09, "Se": 0.096}, "rms_displacement_along_one_axis_at_0_K_Å": {"Cr": 0.044, "Sn": 0.037, "Se": 0.042}}, "ground_state": {"method": "r²SCAN", "program": "dft", "energy_above_hull_meV_per_atom": 5, "magnetic_order": "ferromagnetic", "kind_of_order_is_decided_in_this_method": false}, "notes_on_the_results": {"notes": ["The zone's boundary is listed only where a wave doubles the cell. The softest mode there has 68% of its kinetic energy on Se and 23% on Cr, and moves the atoms mostly across the wavevector. Se moves furthest.", "It's calculated as a metal, without LO–TO splitting, so if the real crystal has a gap, the top of each band of modes may be too low.", "The forces are those of its calculated ferromagnetic order at 0 K.", "The remaining notes are on the crystal's structure and ground state.", "The magnetic order is undecided, since the lowest states are too close to rank with confidence.", "Spin–orbit coupling takes the ground state's density of states at the Fermi level from 0.14 to 0.00 per eV per atom."]}, "run_times": {"this_property": ["r²SCAN single point, 24 runs (spin-polarised): from 27 s (13 atoms, 8×8×8 k-mesh) to 10 min (26 atoms, 256 k-points) on 16 vCPUs (Intel Xeon), summing to 2.4 h.", "phonopy, phonon spectrum and thermal properties from given force constants (13 atoms): 2 s on 4 vCPUs (Intel Xeon).", "phonopy, phonon density of states from given force constants (13 atoms): 1 s on 4 vCPUs (Intel Xeon).", "phonopy, phonon dispersion from given force constants (13 atoms): 1 s on 4 vCPUs (Intel Xeon).", "Together these used 38 vCPU-hours."]}}